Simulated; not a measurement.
{"formula": "Cs3LaPm2S6", "space_group": "C2/m", "property": "band gap", "method": {"name": "HSE06, without phonons or spin–orbit coupling", "program": "our DFT code", "known_error": "In our tests on six semiconductors with 4f electrons in the core, HSE06's gap was narrower than the measured one, mostly an edge of absorption, by 0.35 eV on average and by up to 0.6."}, "notes": ["HSE06's band edges were sought on its k-mesh, at points where the ground state's bands lie at or near their edges, and where its own levels pointed to a narrower gap. So a place that symmetry doesn't fix is usually taken from those bands, and is only rough.", "Real 4f levels can lie within the gap, and absorb light below it.", "Coordinates of k are in the reciprocal axes of the conventional cell.", "The remaining notes are on the crystal's structure and ground state.", "Pm is calculated as trivalent, with its 4f electrons held in the core, so their moment and levels are left out. Its PAW file is pslibrary's, regenerated with an added f projector that was set by agreement with VASP."], "values": {"band_gap_eV": 3.11, "gap_type": "indirect", "valence_top_at": "Γ", "conduction_bottom_at": "zone-boundary point k = (0, 1, 0)", "least_direct_gap_eV": 3.32, "least_direct_gap_at": "near k = (0.5, 0.39, −0.5)"}, "structure": {"cell": {"a": 7.309, "b": 12.659, "c": 8.404, "beta": 106.85}, "sites": [["Cs", "2a", 0, 0, 0], ["Cs", "4g", 0, 0.3341, 0], ["La", "2d", 0, 0.5, 0.5], ["Pm", "4h", 0, 0.1667, 0.5], ["S", "4i", 0.2234, 0, 0.6878], ["S", "8j", 0.2324, 0.3304, 0.6882]], "relaxed_in": "r²SCAN+rVV10", "starting_structure": "a calculated one from the Alexandria database"}, "ground_state": {"method": "r²SCAN+rVV10", "program": "our DFT code", "energy_above_hull_meV_per_atom": 3, "band_gap_eV": 2.52, "magnetic_order_without_4f_moments": "none"}, "run_times": {"this_property": ["Our DFT code, HSE06 single point with band energies (12 atoms, 30 k-points, bands at 7 k-points): 5.4 min on 16 vCPUs (Intel Xeon)."]}}